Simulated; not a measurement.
{"formula": "Mg3Bi2", "space_group": "P-3m1", "property": "shifts of the vibrations at Γ with pressure", "method": {"name": "harmonic modes at Γ, from force constants by displacements in r²SCAN+rVV10, in cells with 1% less and more volume, with the shape and atoms relaxed", "program": "The DFT code, with our own scripts for the modes and their slopes", "known_error": "In our tests on 14 insulators without moments, half of 62 measured slopes, all under 10 cm⁻¹ per GPa, were met within 0.4, and nine in ten within 1.1."}, "notes": ["A Grüneisen parameter is −d ln ν/d ln V, and a slope is that times the frequency over the bulk modulus, both at zero pressure and 0 K.", "In our tests, two codes' Grüneisen parameters differed by up to 0.15 for lines above 170 cm⁻¹, and mostly by up to 0.4 for those from 90 to 150, and none under 90 was compared. For a line near 90 cm⁻¹ that pressure softens fast, they were −5.9 and −4.4.", "Polar modes are taken at their transverse frequencies.", "The vibrations are calculated without spin–orbit coupling, which can shift them with such heavy atoms.", "The remaining notes are on the crystal's structure and ground state.", "Without spin–orbit coupling, the gap in r²SCAN+rVV10 of a compound of Pb, Bi or Po can be far wider than the real one, as it is in PbTe and Bi₂Te₃.", "With spin–orbit coupling a gap in r²SCAN+rVV10 is usually too narrow, so it needn't be nearer the real one than the gap without."], "values": {"highest_mode_slope_cm-1_per_GPa": 5.7, "highest_mode_gruneisen_parameter": 1.0, "least_gruneisen_parameter_of_modes_from_50_cm-1": 1.0, "modes": [{"frequency_cm-1": 58, "symmetry": "Eg", "allowed_in": "Raman", "gruneisen_parameter": 1.5, "slope_cm-1_per_GPa": 2.0, "kinetic_energy_and_motion": "Bi 96%"}, {"frequency_cm-1": 87, "symmetry": "A1g", "allowed_in": "Raman", "gruneisen_parameter": 1.3, "slope_cm-1_per_GPa": 2.6, "kinetic_energy_and_motion": "Bi 99%"}, {"frequency_cm-1": 125, "symmetry": "Eu", "allowed_in": "infrared", "gruneisen_parameter": 4.1, "slope_cm-1_per_GPa": 12.2, "kinetic_energy_and_motion": "Mg 95%; stretches Mg–Bi"}, {"frequency_cm-1": 136, "symmetry": "A2u", "allowed_in": "infrared", "gruneisen_parameter": 2.7, "slope_cm-1_per_GPa": 8.6, "kinetic_energy_and_motion": "Mg 87%; stretches Mg–Bi"}, {"frequency_cm-1": 202, "symmetry": "Eu", "allowed_in": "infrared", "gruneisen_parameter": 1.26, "slope_cm-1_per_GPa": 6.0, "kinetic_energy_and_motion": "Mg 90%"}, {"frequency_cm-1": 213, "symmetry": "A1g", "allowed_in": "Raman", "gruneisen_parameter": 1.45, "slope_cm-1_per_GPa": 7.3, "kinetic_energy_and_motion": "Mg 99%"}, {"frequency_cm-1": 226, "symmetry": "Eg", "allowed_in": "Raman", "gruneisen_parameter": 1.38, "slope_cm-1_per_GPa": 7.4, "kinetic_energy_and_motion": "Mg 96%"}, {"frequency_cm-1": 242, "symmetry": "A2u", "allowed_in": "infrared", "gruneisen_parameter": 1.0, "slope_cm-1_per_GPa": 5.7, "kinetic_energy_and_motion": "Mg 98%"}], "bulk_modulus_GPa": 42, "percent_change_of_axes_for_1_percent_of_volume": {"a": 0.32, "c": 0.36}}, "measured": ["Measured: bulk modulus 37 GPa (trigonal CaAl2Si2-type, 300 K, equation of state fit to powder XRD)."], "structure": {"cell": {"a": 4.647, "c": 7.373}, "sites": [["Mg", "1a", 0, 0, 0], ["Mg", "2d", "1/3", "2/3", 0.3711], ["Bi", "2d", "1/3", "2/3", 0.7773]], "relaxed_in": "r²SCAN+rVV10", "starting_structure": "a calculated one from the Materials Project"}, "ground_state": {"method": "r²SCAN+rVV10", "program": "dft", "energy_above_hull_meV_per_atom": 0, "magnetic_order": "none"}, "notes_on_the_results": {"notes": ["A separate calculation of its harmonic spectrum, by frozen waves, found no imaginary mode at its own wavevectors.", "The remaining notes are on the crystal's structure and ground state.", "Spin–orbit coupling takes the ground state's density of states at the Fermi level from 0.00 to 0.03 per eV per atom."]}, "run_times": {"this_property": ["r²SCAN+rVV10 relaxation in a fixed cell, 3 runs (5 atoms, 320 k-points): from 5 s (1 step) to 8 s (3 steps) on 4 vCPUs (AMD EPYC), summing to 21 s.", "r²SCAN+rVV10 relaxation in a fixed cell, 2 runs (5 atoms, 320 k-points, 1 step): 7 to 9 s each on 4 vCPUs (AMD EPYC).", "r²SCAN+rVV10 finite-difference Γ-point phonons with their ground state, 4 runs (5 atoms): from 19 s (320 k-points) to 63 s (1,352 k-points) on 16 vCPUs (AMD EPYC), summing to 3.1 min.", "Together these used 52 vCPU-minutes."]}}